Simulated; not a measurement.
{"formula": "Ag2VF6", "space_group": "P4_2/mnm", "property": "refractive index and optical absorption", "method": {"name": "r²SCAN+U by independent particles, moved to HSE06's gap, without excitons, local fields, phonons or spin–orbit coupling", "program": "dft", "known_error": "We have no test on magnets, and in our tests on 54 other crystals with direct gaps over 1.2 eV, it missed the refractive index measured below the gap by 3% on average."}, "notes": ["The onsets share the error of HSE06's gap. In our tests on 44 magnetic insulators of 3d metals, HSE06 missed the measured gap, mostly an edge of absorption, by 0.7 eV on average, and was usually too wide.", "Coordinates of k are in the reciprocal axes of the conventional cell.", "The remaining notes are on the crystal's structure and ground state.", "In our tests on five chlorides and bromides, the gap in r²SCAN with a U was up to 1.5 eV too narrow. We have tested no fluoride, whose gap may be several eV too narrow.", "r²SCAN+U can choose the wrong magnetic order, or give one to a crystal that really has none.", "A U can give moments to a compound with one d electron that really has none, as it does the metal SrVO₃, and VO₂, whose ions really pair."], "caution": "Some of these results are doubtful; see the notes after them.", "structure": {"cell": {"a": 5.137, "c": 10.299}, "sites": [["Ag", "4e", 0, 0, 0.3385], ["V", "2a", 0, 0, 0], ["F", "4f", 0.2487, 0.2487, 0], ["F", "8j", 0.3218, 0.3218, 0.3678]], "relaxed_in": "r²SCAN+U (U = 1 eV on V)", "starting_structure": "a calculated one from the Open Quantum Materials Database"}, "values": {"refractive_index_at_long_wavelengths": 1.7, "electronic_permittivity": 2.9, "refractive_index_at_589_nm": 1.76, "refractive_index_at_589_nm_by_polarisation": {"across c": 1.78, "along c": 1.72}, "birefringence_at_long_wavelengths": 0.041, "birefringence_at_589_nm": 0.06, "abbe_number": 14, "onset_of_direct_absorption_at_1_per_μm_eV": 3.13, "onset_above_band_gap_eV": 0.25, "onset_of_direct_absorption_at_10_per_μm_eV": 3.55, "direct_absorption_at_589_nm_per_μm": 0, "efficiency_of_an_ideal_solar_cell_0.5_μm_thick_by_direct_absorption_percent": 3.8}, "ground_state": {"method": "r²SCAN+U", "program": "dft", "energy_above_hull_meV_per_atom": 8, "magnetic_order": "antiferromagnetic", "kind_of_order_is_decided_in_this_method": false}, "notes_on_the_results": {"notes": ["Every transition is moved up by 1.67 eV, which makes the least direct gap 2.90 eV, as in HSE06. That is also its band gap, to within 0.02 eV.", "The transition across r²SCAN+U's least direct gap, at a point near k = (0.33, 0.33, 0.5), is forbidden or nearly so: its Kane energy 2|p|²/m is under 0.01 eV. No transition at that point up to 3.0 eV higher has a mean Kane energy of 1 eV.", "Some polarisation reaches 1 per μm at 2.90 eV, and at 3.22 eV all of them do, a spread of 0.31 eV. By axis, it is first reached at 3.13 eV across c and 2.90 eV along c. In between, the strongest absorption falls back to 0.14 per μm, at 3.10 eV.", "Up to 10 eV, the mean ε₂, smoothed, has 6 peaks, of which the lowest in energy and the most prominent are 1.1 at 3.6 eV, 1.5 at 4.1 eV, 2.6 at 6.6 eV and 1.8 at 7.4 eV.", "Sunlight (AM1.5G) offers 2.5 mA/cm² above the band gap of 2.88 eV, of which a film 500 nm thick on a mirror, with no reflection at its front, absorbs 1.6. With only the radiative loss of a perfect absorber with that gap, a film's efficiency would be 3.8%. That is as uncertain as the absorption near the edge.", "The shift exceeds the gap that it corrects, so the strength of the absorption near the edge is uncertain. Where that absorption is strong, the index is uncertain too, even at long wavelengths. In a magnet one shift for all transitions is crude, and those within an ion's own shell, which colour many such crystals, are missing.", "The remaining notes are on the crystal's structure and ground state.", "The crystal lies 8 meV per atom above another structure of this formula, one from our own calculations in space group P-1.", "The magnetic order is undecided, since the lowest states are too close to rank with confidence.", "The gap depends on the order: in r²SCAN+U and on the same k-points, another state, with a net moment of 1.0 μB per formula unit, has a gap that is 0.08 eV narrower."]}, "run_times": {"this_property": ["HSE06 single point with band energies (18 atoms, 32 k-points, bands at 4 k-points, spin-polarised): 58 s on 16 vCPUs (AMD EPYC).", "r²SCAN+U single point with independent-particle optics, 2 runs (18 atoms, 150 k-points, spin-polarised): 28 s (1 k-point for the optics, 34 empty bands) and 7.5 min (67 empty bands) on 16 vCPUs (AMD EPYC).", "Together these used 2.4 vCPU-hours."]}}